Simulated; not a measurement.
{"formula": "BN", "space_group": "F-43m", "property": "point defect", "of": {"defect": "interstitial N"}, "method": {"name": "DD-RSH-CAM supercell at one k-point, with the atoms relaxed from where r²SCAN left them after a search in PBEsol, and corrected for its size, with r²SCAN's changes of energy in a larger supercell of 280 atoms", "program": "VASP 6.6.1, with our DFT code for the band gap and the permittivities, and pydefect 0.10.1 for the correction", "known_error": "This sort of defect wasn't checked systematically, but donors' levels deeper than 0.1 eV were 0.4 eV from measured ones on average, and anion vacancies' 0.2 eV; those tests had no larger supercell and no relaxation in the hybrid."}, "notes": ["VASP then relaxed the perfect cell and eight of the defect's structures in DD-RSH-CAM, on the same lattice. The perfect cell's atoms hardly moved. The valence-band top is the perfect cell's highest level, moved by r²SCAN's step from its k-point to the true top, and the gap of 6.6 eV is DD-RSH-CAM's by our DFT code. DD-RSH-CAM's share of exact exchange falls from 100% at short range to 22% at long range, which is the inverse of the crystal's electronic permittivity, and is half way between at 0.3 Å.", "Each charge's spin was chosen in PBEsol, at a k-point that splits degenerate levels, so a higher one may be the true one. Only the nearest neighbours are listed, so longer bonds may be left out.", "The remaining notes are on the crystal's structure and ground state.", "The measured crystal that matches it was made under high pressure, and may be only metastable at normal pressure.", "A real form can lie above another if it is made at high pressure or temperature. DFT can also misrank two forms, as r²SCAN puts rutile above anatase, and hcp Co above bcc.", "The gap in r²SCAN is typically 20 to 30% too narrow, by our tests."], "caution": "Some of these results are doubtful; see the notes after them.", "values": {"host_band_gap_eV": 6.56, "stable_charges": null, "transition_levels": [{"charges": "+2/+1", "above_valence_band_eV": null, "below_conduction_band_eV": null}, {"charges": "+1/0", "above_valence_band_eV": 1.65, "below_conduction_band_eV": 4.91}, {"charges": "0/-1", "above_valence_band_eV": 3.82, "below_conduction_band_eV": 2.74}], "capture_of_a_carrier": {"charge_before": 0, "captures": "electron", "zero_phonon_line_eV": 2.74, "relaxation_energy_eV": 0.74, "mean_phonon_energy_meV": 154, "huang_rhys_factor": 4.8, "classical_barrier_to_nonradiative_capture_eV": 1.35, "emission_peak_if_radiative_eV": 2.0, "emission_width_at_300_K_eV": 0.8}}, "structure": {"cell": {"a": 3.61}, "sites": [["B", "4a", 0, 0, 0], ["N", "4c", 0.25, 0.25, 0.25]], "relaxed_in": "r²SCAN", "starting_structure": "a measured one from the Crystallography Open Database"}, "ground_state": {"method": "r²SCAN", "program": "our DFT code", "energy_above_hull_meV_per_atom": 59, "magnetic_order": "none"}, "notes_on_the_results": {"notes": ["Charges from +3 to −3 were calculated, in a supercell of 128 atoms whose images lie 10.2 Å apart. There, at one mean-value k-point, away from Γ, VASP relaxed 23 defect structures with PBEsol, and then, with r²SCAN, the best at each charge that the defect held. A relaxation stops, often at its first step in the second functional, once it is predicted to gain under 4 meV more in the first or 8 meV in the second, and that gain is counted. One that runs out of steps may have up to 50 meV left. The size correction (after Kumagai and Oba) uses a static permittivity of 6.9.", "The study in r²SCAN has these doubts. A separate search, for the crystal's doping limits, found this defect lower in the first supercell, with a formation energy at the valence-band top of 8.67 eV at a charge of +2. So which charges are stable isn't settled, nor is any level or energy that this undercuts. The hybrid started only from its structures, so a level beside a charge of +2 isn't settled here either.", "With r²SCAN, VASP also relaxed the states that are stable or nearly so in a larger supercell, of 280 atoms whose images lie 13.0 Å apart, and corrected them likewise. That changed their energies by −0.18 eV at +1, −0.17 eV at 0 and −0.33 eV at −1. DD-RSH-CAM wasn't run in that cell, and its energies at those charges are given the same changes. A still larger cell might move a level by up to as much again, either way.", "As the Fermi level rises through the gap, the defect's charge seems to go from +2 to +1, then 0, then −1. (+2/+1) isn't settled, and came out 0.11 eV above the valence-band top and 6.44 eV below the conduction-band bottom. (+1/0) lies 1.65 eV above the valence-band top and 4.91 eV below the conduction-band bottom. (0/−1) lies 3.82 eV above the valence-band top and 2.74 eV below the conduction-band bottom.", "Counting from the valence-band top, the study from r²SCAN's energies, in HSE06's gap of 5.8 eV, has (+1/0) unsettled at 1.15 eV; (0/−1) at 3.82 eV. That puts (0/−1) 1.98 eV below HSE06's conduction-band bottom. That study's energy at a charge of 0 isn't plain r²SCAN's, whose self-interaction tends to spread a carrier. The trapped hole's energy is taken from its orbital, as calculated in the same structure without that carrier.", "At a charge of −1, it has 1 N at 1.30 Å and 2 B at 1.39 Å. At a charge of 0, with one unpaired electron and 74% of the atoms' spin on two N, it has 1 N at 1.26 Å and 2 B at 1.43 Å. At a charge of +1, it has 1 N at 1.21 Å. At a charge of +2, with one unpaired electron and 64% of the atoms' spin on two N, it has 1 N at 1.18 Å.", "The defect's own relaxation in DD-RSH-CAM gained 0.71 eV at +3, 0.05 eV at +2, 0.03 eV at +1, 0.01 eV at 0, 0.01 eV at −1, 0.01 eV at −2 and 0.01 eV at −3. With self-interaction taken out, the study in r²SCAN traps a hole 3.82 eV from the valence-band top, at a charge of 0. Methods can differ by half an eV or more on such a carrier, even on one structure.", "At a charge of 0 the defect can capture an electron from the conduction-band bottom, which frees 2.74 eV. The atoms then move, by 0.6 amu^½ Å in mass-weighted distance, and give 0.74 eV to phonons, so the emission peaks at 2.00 eV. Of that relaxation, 0.17 eV is the correction for the cell's size, mostly for the ions' polarisation beyond it. The motion and its forces are only those within the cell. By the forces that set off that motion, the phonons' mean energy is 154 meV, and so the Huang–Rhys factor is 4.8. That makes the band 0.79 eV wide at half its height in the cold, and 0.80 eV at 300 K. The two states' parabolas cross 1.4 eV up, which is the classical barrier to capture without light. Any error in DD-RSH-CAM's gap passes into these energies. Stiff modes rule the phonons' mean energy, so the Huang–Rhys factor is a lower bound. This hybrid's light wasn't checked against measurement.", "That near the valence-band top, and at so high a charge, (+2/+1) may not lie in the gap at all, given the error of the correction for the cell's size.", "The remaining notes are on the crystal's structure and ground state.", "The crystal lies 59 meV per atom above another structure of this formula, a measured one (COD 9008997) in space group P6_3/mmc, whose strongest bonds, judged by their lengths, form layers."]}, "run_times": {"this_property": ["Our DFT code, r²SCAN DFPT permittivity and Born charges with their ground state (2 atoms, 9×9×9 k-mesh, 9×9×9 k-mesh for the density and further k-points of its own for the field's response): 4 s on 4 vCPUs (AMD EPYC).", "Our DFT code, RPA@r²SCAN dielectric matrix at one q-point with its ground state (2 atoms, 3×3×3 k-mesh, 106 empty bands, 150 eV screening cutoff): 1 s on 4 vCPUs (AMD EPYC).", "Our DFT code, DD-RSH-CAM single point (2 atoms, 432 k-points): 3 s on 16 vCPUs (AMD EPYC).", "Our DFT code, DD-RSH-CAM's screened stand-in single point with band energies (2 atoms, 432 k-points, bands at 1 k-point): 5 s on 16 vCPUs (AMD EPYC).", "Our DFT code, r²SCAN single point (2 atoms, 9×9×9 k-mesh): 5 s on 4 vCPUs (AMD EPYC).", "Our DFT code, HSE06 single point with band energies (2 atoms, 432 k-points, bands at 1 k-point): 8 s on 16 vCPUs (AMD EPYC).", "Our DFT code, r²SCAN single point with band energies (2 atoms, 11×11×11 k-mesh, bands at 4 k-points): 2 s on 4 vCPUs (Intel Xeon 6975P-C).", "Our DFT code, r²SCAN DFPT Γ-point phonons, permittivity and Born charges with their ground state (2 atoms, 9×9×9 k-mesh, 9×9×9 k-mesh for the density and further k-points of its own for the field's response): 5 s on 4 vCPUs (Intel Xeon 6975P-C).", "pydefect, finite-size charge corrections, 44 runs: 1 to 4 s each on 4 vCPUs, summing to 1.7 min.", "Its runs, timed or not, include those on the perfect crystal, and the semilocal search for the defect's structures."]}}